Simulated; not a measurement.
{"formula": "Rb2AgTaS4", "space_group": "Fddd", "property": "effective masses", "method": {"name": "r²SCAN+rVV10 without spin–orbit coupling or phonons, as the bare bands' conductivity masses, averaged over each edge's carriers at 300 K", "program": "The DFT code and BoltzTraP2 26.3.1", "known_error": "In our tests against HSE06 with spin–orbit coupling, r²SCAN's mean masses were 8% off for the electrons of 12 semiconductors and 13% off for the holes of nine, which were mostly too light."}, "notes": ["A carrier's mass is the harmonic mean over directions.", "The distance to the next band is the least at one k-point, among the states within 0.1 eV of the edge.", "Spin–orbit coupling on its heavy atoms can change the masses markedly.", "Coordinates of k are in the reciprocal axes of the conventional cell.", "The remaining notes are on the crystal's structure and ground state.", "r²SCAN+rVV10 puts Cu's and Ag's filled d levels too high, so such a compound's gap is typically 0.6 to 1.1 eV too narrow, and can close."], "structure": {"origin_choice": 2, "cell": {"a": 5.923, "b": 13.451, "c": 23.282}, "sites": [["Rb", "16g", 0.125, 0.125, 0.4443], ["Ag", "8a", 0.125, 0.125, 0.125], ["Ta", "8b", 0.125, 0.125, 0.625], ["S", "32h", 0.09, 0.274, 0.9322]], "relaxed_in": "r²SCAN+rVV10", "starting_structure": "a measured one from the Crystallography Open Database"}, "values": {"electron_mass_mₑ": 2.7, "electron_masses_by_direction_mₑ": {"along a": 1.7, "along c": 3.2, "along b": 4.7}, "electron_density_of_states_mass_mₑ": 4.2, "effective_density_of_conduction_states_at_300_K_per_cm3": 2.1e+20, "conduction_bottom_at": "near k = (0.48, 0, 0)", "distance_to_the_next_conduction_band_eV": 0.0, "hole_mass_mₑ": 1.8, "hole_masses_by_direction_mₑ": {"along a": 0.88, "along b": 2.5, "along c": 5.8}, "hole_density_of_states_mass_mₑ": 3.1, "effective_density_of_valence_states_at_300_K_per_cm3": 1.4e+20, "valence_top_at": "near k = (0.48, 0, 0)", "distance_to_the_next_valence_band_eV": 0.0}, "ground_state": {"method": "r²SCAN+rVV10", "program": "dft", "energy_above_hull_meV_per_atom": 0, "magnetic_order": "none"}, "run_times": {"this_property": ["r²SCAN+rVV10 single point with band energies, 5 runs (16 atoms, 20 k-points): from 10 s (bands at 37 k-points) to 29 s (bands at 203 k-points) on 16 vCPUs (AMD EPYC), summing to 1.8 min.", "r²SCAN+rVV10 single point with band energies (16 atoms, 20 k-points, bands at 1 k-point): 11 s on 4 vCPUs (AMD EPYC).", "BoltzTraP2, band interpolation and Boltzmann transport (16 atoms, 9 bands, 383 irreducible k-points): 7 s on 4 vCPUs (AMD EPYC).", "Together these used 30 vCPU-minutes."]}}